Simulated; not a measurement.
{"formula": "Rb2CoAuO4", "space_group": "Amm2", "property": "effective masses", "method": {"name": "r²SCAN+U without spin–orbit coupling or phonons, as the bare bands' conductivity masses, averaged over each edge's carriers at 300 K", "program": "The DFT code and BoltzTraP2 26.3.1"}, "notes": ["A carrier's mass is the harmonic mean over directions.", "The distance to the next band is the least at one k-point, among the states within 0.1 eV of the edge.", "Spin–orbit coupling on its heavy atoms can change the masses markedly.", "The moments are held in their order, which a real crystal may have lost at 300 K. Another order, even of nearly the same energy, can halve or double a heavy mass.", "Values are capped at 50 mₑ. A heavier mass is only rough, and the interpolation's noise can make it far too light.", "These masses can depend strongly on the U, and with the same U two codes differed by a quarter in one of our tests. Real carriers in such a crystal may hop as small polarons, which are left out.", "The remaining notes are on the crystal's structure and ground state.", "In our tests on oxides, the gap in r²SCAN with a U missed measured ones by 0.5 eV on average, and was about as often too wide as too narrow.", "r²SCAN+U can choose the wrong magnetic order, or give one to a crystal that really has none."], "caution": "Some of these results are doubtful; see the notes after them.", "values": {"electron_mass_mₑ": 9.3, "electron_masses_by_direction_mₑ": {"along a": 7.4, "along c": 9.3, "along b": 13}, "electron_density_of_states_mass_mₑ": 6.4, "effective_density_of_conduction_states_at_300_K_per_cm3": 4.1e+20, "distance_to_the_next_conduction_band_of_its_spin_eV": 0.11, "hole_mass_mₑ": 19, "hole_masses_by_direction_mₑ": {"along a": 8.4, "along b": 44, "along c": "over 50"}, "hole_density_of_states_mass_mₑ": 24, "effective_density_of_valence_states_at_300_K_per_cm3": 3e+21, "distance_to_the_next_valence_band_of_its_spin_eV": 0.01}, "structure": {"cell": {"a": 5.769, "b": 4.718, "c": 12.159}, "sites": [["Rb", "2a", 0, 0, 0], ["Rb", "2b", 0.5, 0, 0.3963], ["Co", "2a", 0, 0, 0.6992], ["Au", "2b", 0.5, 0, 0.6947], ["O", "4c", 0.2264, 0, 0.5934], ["O", "4c", 0.2352, 0, 0.8008]], "relaxed_in": "r²SCAN+U (U = 2.3 eV on Co)", "starting_structure": "a calculated one from the Open Quantum Materials Database"}, "ground_state": {"method": "r²SCAN+U", "program": "dft", "energy_above_hull_meV_per_atom": 0, "magnetic_order": "antiferromagnetic"}, "notes_on_the_results": {"notes": ["Holes: 8.45 mₑ along a, 43.5 along b and 70 along c, with a harmonic mean of 19.3. Their density-of-states mass, with all bands and valleys, is 24.1 mₑ. At the edge's own wavevector, the next band of its spin lies 0.05 eV lower. Among the states within 0.1 eV of the edge, that vertical distance falls to about 0.01 eV.", "HSE06 puts a band edge in another valley, so the masses may differ from these.", "The magnetic cell is twice as large as the crystal's primitive cell. That folds the bands, so the next band can be the same one, brought from another wavevector."], "on_the_method": {"known_error": "We have no test on magnets or on bands as narrow as its electrons' and holes', whose masses depend strongly on the functional and the U, and whose real carriers often hop as small polarons."}}, "run_times": {"this_property": ["r²SCAN+U single point with band energies, 6 runs (16 atoms, 150 k-points, spin-polarised): from 26 s (bands at 2 k-points) to 2.3 min (bands at 320 k-points) on 16 vCPUs (Intel Xeon), summing to 8.9 min.", "BoltzTraP2, band interpolation and Boltzmann transport (16 atoms, 20 bands, 566 irreducible k-points): 6 s on 4 vCPUs (AMD EPYC).", "Together these used 2.4 vCPU-hours."]}}